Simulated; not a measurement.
{"formula": "WCl6", "space_group": "R-3", "property": "relaxed structure and ground state", "method": {"name": "SCAN", "program": "VASP 6.6.1", "in_general": "The crystal is relaxed with density functional theory in VASP, a plane-wave PAW code, using SCAN, a meta-GGA functional, with spin. DFT starts from a learned potential's guess (PET-MAD or PET-OMat) where that lies near the starting structure, and from the starting structure too where the guess goes far. A few collinear magnetic orders are tried wherever a moment survives, and the relaxation keeps the starting symmetry unless such an order lowers it. All this is at 0 K, for perfectly ordered crystals, without zero-point energy, spin–orbit coupling, a Hubbard U or long-range dispersion forces. VASP gives the energies, forces and stresses, and our own optimiser moves the atoms and the cell, with the stress corrected for the finite cutoff."}, "values": {"volume_Å3_per_atom": 26.59, "density_g_per_cm3": 3.54, "formation_energy_eV_per_atom": -1.029, "band_gap_eV": 1.92, "least_direct_gap_eV": 2.0, "magnetic_order": "none"}, "structure": {"cell": {"a": 6.189, "c": 16.832}, "sites": [["W", "3a", 0, 0, 0], ["Cl", "18f", 0.0063, 0.3048, 0.0785]], "relaxed_in": "SCAN", "starting_structure": "a measured one from the Crystallography Open Database", "before_relaxation": {"space_group": "R-3", "cell": {"a": 6.088, "c": 16.68}, "sites": [["W", "3a", 0, 0, 0], ["Cl", "18f", 0, 0.295, 0.08]]}}, "measured": ["Measured at an unlisted temperature: a = 6.088 Å and c = 16.680 Å (Recueil des Travaux Chimiques des Pays-Bas et de la Belgique 62, 197, 1943; COD 1537510). Cells that old were often given in kX units, and so may be 0.2% too short. The relaxed volume is 4.3% larger. In the measured cell, the relaxed fractional coordinates put every atom within 0.06 Å of its measured place."], "notes_on_the_results": {"notes": ["Relaxed WCl₆: space group R-3, 7 atoms in the primitive cell, 26.59 Å³ per atom, 3.54 g/cm³", "Neighbours: W has 6 Cl at 2.29 Å [WCl₆ octahedron]. Cl has 1 W at 2.29 Å.", "The strongest bonds, judged by their lengths, form separate WCl₆ groups, and the shortest contact between those is Cl–Cl at 3.56 Å.", "Formation energy: −1.029 eV per atom, from bcc W (space group Im-3m) and Cl₂ molecules.", "Magnetism: no moments survive from a start with parallel spins.", "Band gap (SCAN): 1.92 eV, indirect, from a point near k = (0.6, −0.39, 0.84) to Γ. The least direct gap is 2.00 eV, at the zone-boundary point k = (0, 0.5, 1). Here k is in the reciprocal axes of the conventional cell."]}, "run_times": {"this_calculation": ["VASP, SCAN single point (7 atoms, 3×3×3 k-mesh, spin-polarised, light settings): 96 s on 4 vCPUs (AMD EPYC).", "The learned potential PET-OMat, finite-difference Hessian to precondition DFT's relaxation, 2 runs (7 atoms): 7 to 11 s each on 4 vCPUs.", "VASP, SCAN relaxation (7 atoms, 3×3×3 k-mesh, 7 steps): 5.9 min on 4 vCPUs (AMD EPYC).", "VASP, SCAN relaxation (7 atoms, 5×5×5 k-mesh, 4 steps): 3.7 min on 16 vCPUs (AMD EPYC).", "VASP, SCAN single point with band energies, 2 runs (7 atoms, 4×4×4 k-mesh): 7.6 min (bands at 15 k-points) and 13 min (bands at 110 k-points) on 4 vCPUs (AMD EPYC).", "Together these used 2.9 vCPU-hours."]}}